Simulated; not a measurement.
{"formula": "YScAg2Sn2", "space_group": "P3m1", "property": "surface energy and work function", "of": {"face": "(1 0 -1 0)", "terminations": ["Sc (out of YSc), with AgSn at 1.34 Å beneath it as cut", "Y (out of YSc), with AgSn at 1.34 Å beneath it as cut"]}, "method": {"name": "r²SCAN on a slab", "program": "dft", "known_error": "In our r²SCAN tests, work functions were 0.2 eV too low on average and up to 0.7 (37 faces of 16 crystals), and five elements' mean surface energies within 21% of measurement; compounds' are untested."}, "notes": ["The surface stress is rough: in our test on one face of a metal, it went from 0.8 to 1.9 N/m with the mesh and the thickness.", "The cut shares one plane's atoms unevenly between the two sides, and a face that ends in a whole plane can have very different values.", "The slab's two sides differ, so its energy and stress are their means, and any pair of numbers is in the order of the terminations.", "The slab is bare and stoichiometric. A learned potential (PET-OMat) chose its cut and starting positions, from which r²SCAN relaxed it, with its middle held. A reconstruction may have been missed, and no other thickness was tried.", "The values leave out spin–orbit coupling."], "values": {"mean_surface_energy_J_per_m2": 1.4, "work_function_eV": [3.05, 2.74], "mean_tensile_surface_stress_averaged_over_directions_N_per_m": -0.5, "outer_atoms_move_out_from_slab_middle_A": [{"Sc": -0.67}, {"Y": -0.44}]}, "structure": {"cell": {"a": 4.644, "c": 7.275}, "sites": [["Y", "1a", 0, 0, 0], ["Sc", "1a", 0, 0, 0.4987], ["Ag", "1b", "1/3", "2/3", 0.3241], ["Ag", "1c", "2/3", "1/3", 0.8088], ["Sn", "1b", "1/3", "2/3", 0.7123], ["Sn", "1c", "2/3", "1/3", 0.2271]], "relaxed_in": "r²SCAN", "starting_structure": "a calculated one from the Open Quantum Materials Database", "slab": {"atoms": 24, "thickness_A": 16.1, "surface_cell": {"a": 4.64, "b": 7.27, "gamma": 90.0}}}, "ground_state": {"method": "r²SCAN", "program": "dft", "energy_above_hull_meV_per_atom": 4, "magnetic_order": "none"}, "notes_on_the_results": {"notes": ["The cut breaks 8.9 Sc–Ag (2.97 to 3.50 Å), 8.9 Sc–Sn (3.10 to 3.33 Å), 8.9 Y–Ag (3.02 to 3.57 Å), 8.9 Y–Sn (3.15 to 3.40 Å), 5.9 Ag–Sn (2.77 Å) and 5.9 Y–Sc (3.63 to 3.65 Å) bonds per nm², for the two new faces together.", "Another cut of this face gives 1.36 J/m², as the mean of its two sides."]}, "run_times": {"this_property": ["The learned potential PET-OMat, first guess at the structure, which DFT may not use (6 atoms): 8 s on 4 vCPUs (Intel Xeon).", "The learned potential PET-OMat, screening and relaxations of candidate slabs, 3 runs (at most 112 atoms): from 37 s (1 face) to 2.9 min (12 faces) on 16 vCPUs (AMD EPYC), summing to 4.7 min.", "r²SCAN relaxation in a fixed cell, 6 runs (cell with vacuum): from 14 s (12 atoms, 64 k-points, 5 steps) to 6.5 min (60 atoms, 16 k-points, 7 steps) on 16 vCPUs, summing to 12 min.", "r²SCAN single point, 7 runs: from 36 s (24 atoms, 96 k-points, cell with vacuum) to 2.4 min (24 atoms, 84 k-points, cell with vacuum) on 16 vCPUs, summing to 9.2 min.", "r²SCAN single point, 4 runs: from 21 s (6 atoms, 1,296 k-points) to 1.7 min (6 atoms, 1,632 k-points) on 4 vCPUs (AMD EPYC), summing to 4.2 min.", "Together these used 7.2 vCPU-hours.", "These runs were for 6 cuts of its faces together."]}}